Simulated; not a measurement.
{"formula": "Ba2MgB6O12", "space_group": "R-3", "property": "doping limits", "method": {"name": "r²SCAN supercells of the charged native defects, at one k-point, corrected for their size, and set against HSE06's band edges", "program": "VASP 6.6.1, with our DFT code for the band edges and the permittivity, and pydefect 0.10.1 for the correction", "known_error": "Where two crystals' limits differed by 0.75 eV or more, the one with the lower value had reached the higher measured carrier density in 26 of 26 p-type pairs, mostly against three oxides, and 36 of 47 n-type ones, and in wide gaps the limits can be too hopeful by 0.7 eV or more."}, "notes": ["A limit is the Fermi level at which the first of these native defects costs nothing, and says nothing of whether a dopant dissolves or is shallow.", "The remaining notes are on the crystal's structure and ground state.", "The gap in r²SCAN is typically 20 to 30% too narrow, by our tests."], "caution": "Some of these results are doubtful; see the notes after them.", "values": {"host_band_gap_eV": 7.19, "p_type_limit_above_valence_band_eV": 1.58, "n_type_limit_below_conduction_band_eV": 1.56, "growth_for_these_limits": "the best for each doping", "are_only_lower_bounds": true}, "structure": {"cell": {"a": 7.079, "c": 16.611}, "sites": [["Ba", "6c", 0, 0, 0.2114], ["Mg", "3a", 0, 0, 0], ["B", "18f", 0.0563, 0.2245, 0.5885], ["O", "18f", 0.005, 0.7674, 0.0794], ["O", "18f", 0.0534, 0.2153, 0.4113]], "relaxed_in": "r²SCAN", "starting_structure": "a measured one from the Crystallography Open Database"}, "ground_state": {"method": "r²SCAN", "program": "our DFT code", "energy_above_hull_meV_per_atom": 0, "magnetic_order": "none"}, "notes_on_the_results": {"notes": ["The limits are from vacancies of Ba, Mg, B and O; the vacancy of a whole B₃O₆ ion; interstitial Ba, Mg, B and O; the antisites O on Ba, O on Mg, O on B, Ba on O, Mg on O, B on O, B on Mg and Mg on B. Net charges are in brackets, with any spin. With its electrons paired, each is taken at its usual charges, or, if it has none, at growing charges of both signs, up to one that is too great for it, and beyond 4 only as far as its ions' full charges lead. Unpaired electrons are tried where one of those states has a level for them. A listed state needn't be the defect's stable one anywhere in the gap, and at a high charge may include carriers that the host traps beside it. No molecular ion was calculated as an interstitial. The supercell has 84 atoms, and its images lie 9.9 Å apart. There, at one mean-value k-point, away from Γ, VASP relaxed 119 defect structures with PBEsol, and then, with r²SCAN, each defect's best at each charge that it held. A relaxation stops, often at its first step in the second functional, once it is predicted to gain under 4 meV more in the first or 8 meV in the second, and that gain is counted. One that runs out of steps may have up to 50 meV left. The size correction (after Kumagai and Oba) uses a static permittivity of 6.5 to 7.8 by axis.", "Aligned by the mean electrostatic potential, HSE06's valence-band top lies 0.86 eV below r²SCAN's, and its conduction-band bottom 0.26 eV above r²SCAN's, whose gap is 6.08 eV with the supercell's settings. The chemical potentials are bounded by the crystal's competing phases, calculated in our DFT code with r²SCAN at 0 K, and by O₂ at 1000 K and 1 bar, with free energies from CODATA and the NIST-JANAF tables. Any lower form of its own formula is ignored.", "p-type limit: 1.58 eV, counted from the valence-band top into the gap. With the Fermi level there, the B₃O₆ vacancy (3+) costs nothing. This is in the growth that favours p-type doping most, with chemical potentials, counted from the elements at 0 K, of −5.86 eV for Ba, −5.04 eV for Mg, −5.03 eV for B and −1.10 eV for O, in equilibrium with O₂ gas at 1000 K and 1 bar, solid BaB₄O₇ from the Materials Project and solid Mg₂B₂O₅ from the Materials Project.", "In that growth, with the Fermi level at the valence-band top, the formation energies, in the order in which the donors would pin it, are −4.74 eV for the B₃O₆ vacancy (3+), −1.24 eV for the O vacancy (2+), −1.74 eV for interstitial B (3+), −1.11 eV for interstitial Mg (2+), −0.79 eV for Mg on O (4+), −0.19 eV for the B₃O₆ vacancy (2+, spin 1/2), 1.26 eV for Ba on O (4+), 0.97 eV for interstitial B (2+, spin 1/2), 1.15 eV for B on Mg (2+, spin 1/2), 2.17 eV for B on O (3+), 0.79 eV for B on Mg (+), 2.43 eV for Mg on O (3+, spin 1/2), 2.13 eV for interstitial Ba (2+), 3.72 eV for Ba on O (3+, spin 1/2), 3.02 eV for Mg on O (2+), 4.91 eV for B on O (2+, spin 1/2), 3.10 eV for the O vacancy (+, spin 1/2), 6.24 eV for Ba on O (2+), 3.57 eV for interstitial Mg (+, spin 1/2), 3.93 eV for O on B (+), 7.95 eV for O on Mg (2+), 7.23 eV for O on Ba (+, spin 1/2), 7.32 eV for interstitial Ba (+, spin 1/2), 7.42 eV for O on Mg (+, spin 3/2), 7.49 eV for Mg on O (+, spin 1/2), 8.17 eV for B on O (+) and 10.55 eV for Ba on O (+, spin 1/2). Where a defect costs more at a greater charge, by these energies it never takes that charge with the Fermi level in the gap. For a lower form of Ba on O (2+), a lower form of Ba on O (4+) and B on O (5+) there is only a rough estimate from PBEsol, by which each would pin the Fermi level later. Around the B₃O₆ vacancy (3+), its 3 nearest B (at first 3.26 Å away) move about 0.35 Å inwards, and its nearest Ba (at first 3.34 Å away) moves about 0.15 Å inwards, counted from where the ion's middle was.", "n-type limit: 1.56 eV, counted from the conduction-band bottom into the gap. With the Fermi level there, interstitial O (2−) costs nothing. This is in the growth that favours n-type doping most, with chemical potentials, counted from the elements at 0 K, of −2.57 eV for Ba, −1.77 eV for Mg, −0.16 eV for B and −4.36 eV for O, in equilibrium with solid BaB₂O₄ from our own calculations, solid Mg₂B₂O₅ from the Materials Project and solid BaB₆ from the Materials Project. The limit depends on how stable solid BaB₂O₄ really is, for which only a predicted structure was used.", "In that growth, with the Fermi level at the conduction-band bottom, the formation energies, in the order in which the acceptors would pin it, are −3.11 eV for interstitial O (2−), −2.51 eV for the Ba vacancy (2−), −1.92 eV for the Mg vacancy (2−), −3.33 eV for O on Mg (4−), −3.29 eV for O on Ba (4−), −1.64 eV for the B vacancy (3−), −1.08 eV for B on O (3−), −0.42 eV for B on O (2−, spin 1/2), −0.41 eV for O on Ba (3−, spin 1/2), −0.15 eV for O on Mg (3−, spin 1/2), 0.28 eV for Mg on B (−), 0.63 eV for the B vacancy (2−, spin 1/2), 3.19 eV for O on B (3−), 4.33 eV for Mg on O (4−), 3.72 eV for Mg on O (3−, spin 1/2), 1.36 eV for B on O (−), 1.43 eV for interstitial O (−, spin 1/2), 2.87 eV for O on Ba (2−), 3.58 eV for O on Mg (2−), 3.65 eV for Mg on O (2−), 4.83 eV for O on B (2−, spin 1/2), 7.06 eV for Ba on O (2−), 3.56 eV for the Mg vacancy (−, spin 1/2), 3.86 eV for the Ba vacancy (−, spin 1/2), 4.80 eV for Mg on O (−, spin 1/2), 8.00 eV for Ba on O (−, spin 1/2), 8.26 eV for O on Ba (−, spin 1/2), 8.44 eV for O on B (−) and 8.72 eV for O on Mg (−, spin 1/2). Where a defect costs more at a greater charge, by these energies it never takes that charge with the Fermi level in the gap. For O on B (5−), a lower form of Ba on O (2−) and Ba on O (4−) there is only a rough estimate from PBEsol, by which each would pin the Fermi level later. Interstitial O (2−) has 2 B at 1.48 Å, and one O atom has moved 0.9 Å away from it.", "HSE06 often falls short in a gap this wide. DD-RSH-CAM, a hybrid whose exact exchange follows the crystal's screening in r²SCAN, puts the band edges 9.5 eV apart, by our DFT code and without spin–orbit coupling. In oxides that is often 0.5 eV or more too wide. With its edges in place of HSE06's, the same defects would give a p-type limit of 3.22 eV and an n-type limit of 2.20 eV. That can't be trusted across so large a difference, but the limits from HSE06 are probably too hopeful.", "O on Ba (2+), O on Mg (4+), O on Mg (3+), O on B (3+) and O on B (2+) are left out, since each doesn't hold that charge here, and takes electrons from the valence band or from distant atoms. Ba on O (3−) is left out, since it doesn't hold that charge here, and gives electrons to the conduction band or to distant atoms. Whether a defect holds a charge was tested only in PBEsol or r²SCAN, so a state that is left out might be held with the Fermi level between r²SCAN's band edge and HSE06's. A hole or an electron in a wide orbital that is made of a band's own states is taken to move with that band's edge from r²SCAN to HSE06. The formation energies above include that change, which is 0.86 eV for O on Ba (+, spin 1/2), 0.86 eV for O on Mg (+, spin 3/2), 0.86 eV for B on Mg (2+, spin 1/2) and 0.86 eV for the Ba vacancy (−, spin 1/2)."]}, "run_times": {"this_property": ["Our DFT code, r²SCAN single point (21 atoms, 50 k-points): 8 s on 4 vCPUs (AMD EPYC).", "Our DFT code, HSE06 single point with band energies (21 atoms, 3×3×3 k-mesh, bands at 2 k-points): 46 s on 16 vCPUs (AMD EPYC).", "Our DFT code, r²SCAN single point with band energies (21 atoms, 80 k-points, bands at 4 k-points): 15 s on 4 vCPUs (AMD EPYC).", "Our DFT code, r²SCAN DFPT Γ-point phonons, permittivity and Born charges with their ground state (21 atoms, 50 k-points, further k-points of its own for the field's response): 28 s on 16 vCPUs (AMD EPYC).", "pydefect, finite-size charge corrections, 177 runs: 2 to 3 s each on 4 vCPUs, summing to 7.4 min.", "Our DFT code, r²SCAN DFPT permittivity and Born charges with their ground state (21 atoms, 50 k-points, further k-points of its own for the field's response): 9 s on 16 vCPUs (AMD EPYC).", "Our DFT code, RPA@r²SCAN dielectric matrix at one q-point with its ground state (21 atoms, 4 k-points, 1,002 empty bands, 150 eV screening cutoff): 28 s on 16 vCPUs (Intel Xeon).", "Our DFT code, DD-RSH-CAM single point (21 atoms, 3×3×3 k-mesh): 28 s on 16 vCPUs (Intel Xeon).", "Our DFT code, DD-RSH-CAM's screened stand-in single point with band energies (21 atoms, 3×3×3 k-mesh, bands at 2 k-points): 33 s on 16 vCPUs (AMD EPYC).", "Its runs, timed or not, include those on the perfect crystal, and any on an element, but not those behind its hull of competing phases."]}}